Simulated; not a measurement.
{"formula": "Ba2MgWO6", "space_group": "Fm-3m", "property": "relaxed structure and ground state", "method": {"name": "B3LYP", "program": "dft", "in_general": "The crystal is relaxed with density functional theory in a plane-wave PAW code, using B3LYP, a hybrid functional that was fitted to molecules, with a fifth of exact exchange, with spin. DFT starts from a learned potential's guess (PET-MAD or PET-OMat) where that lies near the starting structure, and from the starting structure too where the guess goes far. A few collinear magnetic orders are tried wherever a moment survives, and the relaxation keeps the starting symmetry unless such an order lowers it. All this is at 0 K, for perfectly ordered crystals, without zero-point energy, spin–orbit coupling, a Hubbard U or long-range dispersion forces. Here r²SCAN relaxes each crystal first and searches its magnetic orders. B3LYP then relaxes it again on a coarser k-mesh, and its energy is corrected to the usual mesh by the change that r²SCAN shows between the two. In HSE06, where we tested it, that leaves an error of about 2 meV per atom in an insulator, and up to 20 in a metal. Where both functionals give a crystal no moments and a gap of over 0.15 eV, and r²SCAN shows that the coarser mesh displaces its structure, that is corrected in the same way."}, "values": {"volume_Å3_per_atom": 13.71, "density_g_per_cm3": 7.01, "formation_energy_eV_per_atom": -2.963, "band_gap_eV": 4.66, "least_direct_gap_eV": 4.72, "magnetic_order": "none"}, "structure": {"cell": {"a": 8.184}, "sites": [["Ba", "8c", 0.25, 0.25, 0.25], ["Mg", "4a", 0, 0, 0], ["W", "4b", 0.5, 0.5, 0.5], ["O", "24e", 0.2632, 0, 0]], "relaxed_in": "B3LYP", "starting_structure": "a measured one from the Crystallography Open Database", "before_relaxation": {"space_group": "Fm-3m", "cell": {"a": 8.108}, "sites": [["Ba", "8c", 0.25, 0.25, 0.25], ["Mg", "4a", 0, 0, 0], ["W", "4b", 0.5, 0.5, 0.5], ["O", "24e", 0.262, 0, 0]]}}, "measured": ["Measured at an unlisted temperature: a = 8.108 Å (Day et al., Journal of Solid State Chemistry, 2011; COD 1563080). The relaxed volume is 2.8% larger. In the measured cell, the relaxed fractional coordinates put every atom within 0.01 Å of its measured place."], "notes_on_the_results": {"notes": ["Relaxed Ba₂MgWO₆: space group Fm-3m, 10 atoms in the primitive cell, 13.71 Å³ per atom, 7.01 g/cm³", "Neighbours: Ba has 12 O at 2.90 Å [BaO₁₂ cuboctahedron]. Mg has 6 O at 2.15 Å [MgO₆ octahedron]. W has 6 O at 1.94 Å [WO₆ octahedron]. O has 1 W at 1.94 Å, 1 Mg at 2.15 Å and 4 Ba at 2.90 Å. The shortest Ba–Mg distance is 3.54 Å and Ba–W 3.54 Å.", "Formation energy: −2.963 eV per atom, from bcc Ba (space group Im-3m), hcp Mg (space group P6_3/mmc), bcc W (space group Im-3m) and O₂ molecules.", "Magnetism: no moments.", "r²SCAN had relaxed the crystal to 13.35 Å³ per atom.", "Band gap (B3LYP): 4.66 eV, indirect, from Γ to X. The least direct gap is 4.72 eV, at X. On this structure r²SCAN's gap is 3.30 eV, and its least direct gap is 3.35 eV."]}, "run_times": {"this_calculation": ["r²SCAN single point, 4 runs (10 atoms): from 2 s (3×3×3 k-mesh) to 9 s (4×4×4 k-mesh, spin-polarised) on 4 vCPUs (AMD EPYC), summing to 18 s.", "r²SCAN relaxation (10 atoms, 4×4×4 k-mesh, 4 steps): 9 s on 4 vCPUs (AMD EPYC).", "B3LYP relaxation (10 atoms, 3×3×3 k-mesh, 5 steps): 29 s on 16 vCPUs (AMD EPYC).", "r²SCAN single point with band energies, 3 runs (10 atoms, 4×4×4 k-mesh): from 3 s (bands at 12 k-points) to 4 s (bands at 33 k-points) on 4 vCPUs (AMD EPYC), summing to 10 s.", "B3LYP single point (10 atoms, 4×4×4 k-mesh): 7 s on 16 vCPUs (AMD EPYC).", "Together these used 12 vCPU-minutes."]}}